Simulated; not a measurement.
{"series": "On CdF₂(111), one Cd atom takes one NMe₂ after another", "what_changes": "their number", "about": "These values are gathered from the members' own records, and the series may have further members that aren't given here. A pair of members is compared in the methods that have both. The methods disagree on it if two put it in opposite orders, each by more than any stated margin, and it's otherwise too close to tell if one is within that margin. Signs are counted likewise. A percentage is null where the mean size is within the margin. Agreement between methods doesn't show that they're right.", "quantities": [{"quantity": "the energy to take up the last ligand from its acid, in eV", "methods_and_checks": ["A model of a step in thermal atomic layer etching. Materials and reagents are varied systematically, so this pair needn't be a known or workable etch. Each value is the energy of its equation's right side less the left, so a large positive one is a very unfavourable step. What isn't in square brackets is a gas. Each gas is the one written molecule, though some would condense or form dimers, as those of Al and Ga do strongly. Plane-wave PAW DFT, with no zero-point terms. Learned potentials proposed the structures, r²SCAN+rVV10 converged them, and any other method is a single point on those. RPBE has no dispersion term, so can put a state that dispersion binds, as it does a large adsorbed molecule, far too high. This sort missed our check against the temperatures at which chlorosilanes and TiCl₄ begin to etch fluoride powders, which tests only an order. Over 17 cases, the energy of an atom's whole removal from one flat face in r²SCAN+rVV10 put 28 of 38 like pairs (74%) in the measured order, where the mark was 75% and chance gives 50%. Those cases rest on seven slabs, and no other ligand or sort of surface was tested. With two or more ligands on the atom, one search alone can miss a far lower form. "], "members": [{"member": "1", "note": "[surface] + HNMe₂ → [Cd with 1 NMe₂] + HF. NMe₂ is dimethylamide. By a learned potential, the surface with 1 NMe₂ on its Cd atom and 1 F fewer is metastable by about 1.3 eV.", "r²SCAN+rVV10": 0.99, "HSE06-D3(BJ)": 0.9, "rev-vdW-DF2": 0.87, "RPBE": 1.46, "ωB97M-V": 1.04}, {"member": "2", "note": "[Cd with 1 NMe₂] + HNMe₂ → [Cd with 2 NMe₂] + HF. NMe₂ is dimethylamide. By a learned potential, the surface with 2 NMe₂ on its Cd atom and 2 F fewer is metastable by about 2.3 eV.", "r²SCAN+rVV10": 1.14, "HSE06-D3(BJ)": 1.04, "rev-vdW-DF2": 1.01, "RPBE": 1.61}], "agreement": {"margin": 0.03, "all methods but RPBE": {"on_each_member's_sign": {"agree": 2, "disagree": 0}, "on_each_pair's_order": {"agree": 1, "disagree": 0}}, "all methods": {"on_each_member's_sign": {"agree": 2, "disagree": 0}, "on_each_pair's_order": {"agree": 1, "disagree": 0}}, "HSE06-D3(BJ) against r²SCAN+rVV10": {"on_each_member's_sign": {"agree": 2, "disagree": 0}, "on_each_pair's_order": {"agree": 1, "disagree": 0}, "mean_difference": -0.095, "mean_absolute_difference_as_percent_of_the_mean_size": 8.9, "mean_absolute_difference_in_changes_between_members_as_percent_of_their_mean_size": 6.7}, "rev-vdW-DF2 against r²SCAN+rVV10": {"on_each_member's_sign": {"agree": 2, "disagree": 0}, "on_each_pair's_order": {"agree": 1, "disagree": 0}, "mean_difference": -0.125, "mean_absolute_difference_as_percent_of_the_mean_size": 11.7, "mean_absolute_difference_in_changes_between_members_as_percent_of_their_mean_size": 6.7}, "RPBE against r²SCAN+rVV10": {"on_each_member's_sign": {"agree": 2, "disagree": 0}, "on_each_pair's_order": {"agree": 1, "disagree": 0}, "mean_difference": 0.47, "mean_absolute_difference_as_percent_of_the_mean_size": 44.1, "mean_absolute_difference_in_changes_between_members_as_percent_of_their_mean_size": 0.0}}}, {"quantity": "the energy for the atom to leave with its ligands, in eV", "methods_and_checks": ["A model of a step in thermal atomic layer etching. Materials and reagents are varied systematically, so this pair needn't be a known or workable etch. Each value is the energy of its equation's right side less the left, so a large positive one is a very unfavourable step. What isn't in square brackets is a gas. Each gas is the one written molecule, though some would condense or form dimers, as those of Al and Ga do strongly. Plane-wave PAW DFT, with no zero-point terms. Learned potentials proposed the structures, r²SCAN+rVV10 converged them, and any other method is a single point on those. RPBE has no dispersion term, so can put a state that dispersion binds, as it does a large adsorbed molecule, far too high. This sort missed our check against the temperatures at which chlorosilanes and TiCl₄ begin to etch fluoride powders, which tests only an order. Over 17 cases, the energy of an atom's whole removal from one flat face in r²SCAN+rVV10 put 28 of 38 like pairs (74%) in the measured order, where the mark was 75% and chance gives 50%. Those cases rest on seven slabs, and no other ligand or sort of surface was tested. With two or more ligands on the atom, one search alone can miss a far lower form. "], "members": [{"member": "1", "note": "[Cd with 1 NMe₂] → [vacancy] + CdF(NMe₂). By a learned potential, the surface with 1 NMe₂ on its Cd atom and 1 F fewer is metastable by about 1.3 eV.", "r²SCAN+rVV10": 4.38, "HSE06-D3(BJ)": 3.86, "rev-vdW-DF2": 3.42, "RPBE": 1.59, "ωB97M-V": 4.3}, {"member": "2", "note": "[Cd with 2 NMe₂] → [vacancy] + Cd(NMe₂)₂. By a learned potential, the surface with 2 NMe₂ on its Cd atom and 2 F fewer is metastable by about 2.3 eV.", "r²SCAN+rVV10": 3.98, "HSE06-D3(BJ)": 3.51, "rev-vdW-DF2": 3.1, "RPBE": 0.8}], "agreement": {"margin": 0.03, "all methods but RPBE": {"on_each_member's_sign": {"agree": 2, "disagree": 0}, "on_each_pair's_order": {"agree": 1, "disagree": 0}}, "all methods": {"on_each_member's_sign": {"agree": 2, "disagree": 0}, "on_each_pair's_order": {"agree": 1, "disagree": 0}}, "HSE06-D3(BJ) against r²SCAN+rVV10": {"on_each_member's_sign": {"agree": 2, "disagree": 0}, "on_each_pair's_order": {"agree": 1, "disagree": 0}, "mean_difference": -0.495, "mean_absolute_difference_as_percent_of_the_mean_size": 11.8, "mean_absolute_difference_in_changes_between_members_as_percent_of_their_mean_size": 12.5}, "rev-vdW-DF2 against r²SCAN+rVV10": {"on_each_member's_sign": {"agree": 2, "disagree": 0}, "on_each_pair's_order": {"agree": 1, "disagree": 0}, "mean_difference": -0.92, "mean_absolute_difference_as_percent_of_the_mean_size": 22.0, "mean_absolute_difference_in_changes_between_members_as_percent_of_their_mean_size": 20.0}, "RPBE against r²SCAN+rVV10": {"on_each_member's_sign": {"agree": 2, "disagree": 0}, "on_each_pair's_order": {"agree": 1, "disagree": 0}, "mean_difference": -2.98, "mean_absolute_difference_as_percent_of_the_mean_size": 71.4, "mean_absolute_difference_in_changes_between_members_as_percent_of_their_mean_size": 97.5}}}, {"quantity": "the energy of the whole removal from this site, in eV", "methods_and_checks": ["A model of a step in thermal atomic layer etching. Materials and reagents are varied systematically, so this pair needn't be a known or workable etch. Each value is the energy of its equation's right side less the left, so a large positive one is a very unfavourable step. What isn't in square brackets is a gas. Each gas is the one written molecule, though some would condense or form dimers, as those of Al and Ga do strongly. Plane-wave PAW DFT, with no zero-point terms. Learned potentials proposed the structures, r²SCAN+rVV10 converged them, and any other method is a single point on those. RPBE has no dispersion term, so can put a state that dispersion binds, as it does a large adsorbed molecule, far too high. This sort missed our check against the temperatures at which chlorosilanes and TiCl₄ begin to etch fluoride powders, which tests only an order. Over 17 cases, the energy of an atom's whole removal from one flat face in r²SCAN+rVV10 put 28 of 38 like pairs (74%) in the measured order, where the mark was 75% and chance gives 50%. Those cases rest on seven slabs, and no other ligand or sort of surface was tested. With two or more ligands on the atom, one search alone can miss a far lower form. "], "members": [{"member": "1", "note": "[surface] + HNMe₂ → [vacancy] + CdF(NMe₂) + HF.", "r²SCAN+rVV10": 5.37, "HSE06-D3(BJ)": 4.76, "rev-vdW-DF2": 4.29, "RPBE": 3.05, "ωB97M-V": 5.35}, {"member": "2", "note": "[surface] + 2 HNMe₂ → [vacancy] + Cd(NMe₂)₂ + 2 HF.", "r²SCAN+rVV10": 6.11, "HSE06-D3(BJ)": 5.44, "rev-vdW-DF2": 4.98, "RPBE": 3.87, "ωB97M-V": 6.09}], "agreement": {"margin": 0.03, "all methods but RPBE": {"on_each_member's_sign": {"agree": 2, "disagree": 0}, "on_each_pair's_order": {"agree": 1, "disagree": 0}}, "all methods": {"on_each_member's_sign": {"agree": 2, "disagree": 0}, "on_each_pair's_order": {"agree": 1, "disagree": 0}}, "HSE06-D3(BJ) against r²SCAN+rVV10": {"on_each_member's_sign": {"agree": 2, "disagree": 0}, "on_each_pair's_order": {"agree": 1, "disagree": 0}, "mean_difference": -0.64, "mean_absolute_difference_as_percent_of_the_mean_size": 11.1, "mean_absolute_difference_in_changes_between_members_as_percent_of_their_mean_size": 8.1}, "rev-vdW-DF2 against r²SCAN+rVV10": {"on_each_member's_sign": {"agree": 2, "disagree": 0}, "on_each_pair's_order": {"agree": 1, "disagree": 0}, "mean_difference": -1.1, "mean_absolute_difference_as_percent_of_the_mean_size": 19.3, "mean_absolute_difference_in_changes_between_members_as_percent_of_their_mean_size": 6.8}, "ωB97M-V against r²SCAN+rVV10": {"on_each_member's_sign": {"agree": 2, "disagree": 0}, "on_each_pair's_order": {"agree": 1, "disagree": 0}, "mean_difference": -0.02, "mean_absolute_difference_as_percent_of_the_mean_size": 0.3, "mean_absolute_difference_in_changes_between_members_as_percent_of_their_mean_size": 0.0}, "RPBE against r²SCAN+rVV10": {"on_each_member's_sign": {"agree": 2, "disagree": 0}, "on_each_pair's_order": {"agree": 1, "disagree": 0}, "mean_difference": -2.28, "mean_absolute_difference_as_percent_of_the_mean_size": 39.7, "mean_absolute_difference_in_changes_between_members_as_percent_of_their_mean_size": 10.8}}}, {"quantity": "the energy of the whole removal from the bulk crystal, in eV", "methods_and_checks": ["A model of a step in thermal atomic layer etching. Materials and reagents are varied systematically, so this pair needn't be a known or workable etch. Each value is the energy of its equation's right side less the left, so a large positive one is a very unfavourable step. What isn't in square brackets is a gas. Each gas is the one written molecule, though some would condense or form dimers, as those of Al and Ga do strongly. Plane-wave PAW DFT, with no zero-point terms. Learned potentials proposed the structures, r²SCAN+rVV10 converged them, and any other method is a single point on those. RPBE has no dispersion term, so can put a state that dispersion binds, as it does a large adsorbed molecule, far too high. This sort missed our check against the temperatures at which chlorosilanes and TiCl₄ begin to etch fluoride powders, which tests only an order. Over 17 cases, the energy of an atom's whole removal from one flat face in r²SCAN+rVV10 put 28 of 38 like pairs (74%) in the measured order, where the mark was 75% and chance gives 50%. Those cases rest on seven slabs, and no other ligand or sort of surface was tested. With two or more ligands on the atom, one search alone can miss a far lower form. "], "members": [{"member": "1", "note": "[Cd's share of the crystal] + HNMe₂ → CdF(NMe₂) + HF.", "r²SCAN+rVV10": 3.89, "HSE06-D3(BJ)": 3.49, "rev-vdW-DF2": 3.04, "RPBE": 2.14, "ωB97M-V": 3.83}, {"member": "2", "note": "[Cd's share of the crystal] + 2 HNMe₂ → Cd(NMe₂)₂ + 2 HF.", "r²SCAN+rVV10": 4.64, "HSE06-D3(BJ)": 4.17, "rev-vdW-DF2": 3.72, "RPBE": 2.96, "ωB97M-V": 4.57}], "agreement": {"margin": 0.03, "all methods but RPBE": {"on_each_member's_sign": {"agree": 2, "disagree": 0}, "on_each_pair's_order": {"agree": 1, "disagree": 0}}, "all methods": {"on_each_member's_sign": {"agree": 2, "disagree": 0}, "on_each_pair's_order": {"agree": 1, "disagree": 0}}, "HSE06-D3(BJ) against r²SCAN+rVV10": {"on_each_member's_sign": {"agree": 2, "disagree": 0}, "on_each_pair's_order": {"agree": 1, "disagree": 0}, "mean_difference": -0.435, "mean_absolute_difference_as_percent_of_the_mean_size": 10.2, "mean_absolute_difference_in_changes_between_members_as_percent_of_their_mean_size": 9.3}, "rev-vdW-DF2 against r²SCAN+rVV10": {"on_each_member's_sign": {"agree": 2, "disagree": 0}, "on_each_pair's_order": {"agree": 1, "disagree": 0}, "mean_difference": -0.885, "mean_absolute_difference_as_percent_of_the_mean_size": 20.8, "mean_absolute_difference_in_changes_between_members_as_percent_of_their_mean_size": 9.3}, "ωB97M-V against r²SCAN+rVV10": {"on_each_member's_sign": {"agree": 2, "disagree": 0}, "on_each_pair's_order": {"agree": 1, "disagree": 0}, "mean_difference": -0.065, "mean_absolute_difference_as_percent_of_the_mean_size": 1.5, "mean_absolute_difference_in_changes_between_members_as_percent_of_their_mean_size": 1.3}, "RPBE against r²SCAN+rVV10": {"on_each_member's_sign": {"agree": 2, "disagree": 0}, "on_each_pair's_order": {"agree": 1, "disagree": 0}, "mean_difference": -1.71, "mean_absolute_difference_as_percent_of_the_mean_size": 40.2, "mean_absolute_difference_in_changes_between_members_as_percent_of_their_mean_size": 9.3}}}, {"quantity": "the energy to take up the last ligand from another reagent, in eV", "methods_and_checks": ["A model of a step in thermal atomic layer etching. Materials and reagents are varied systematically, so this pair needn't be a known or workable etch. Each value is the energy of its equation's right side less the left, so a large positive one is a very unfavourable step. What isn't in square brackets is a gas. Each gas is the one written molecule, though some would condense or form dimers, as those of Al and Ga do strongly. Plane-wave PAW DFT, with no zero-point terms. Learned potentials proposed the structures, r²SCAN+rVV10 converged them, and any other method is a single point on those. RPBE has no dispersion term, so can put a state that dispersion binds, as it does a large adsorbed molecule, far too high. This sort missed our check against the temperatures at which chlorosilanes and TiCl₄ begin to etch fluoride powders, which tests only an order. Over 17 cases, the energy of an atom's whole removal from one flat face in r²SCAN+rVV10 put 28 of 38 like pairs (74%) in the measured order, where the mark was 75% and chance gives 50%. Those cases rest on seven slabs, and no other ligand or sort of surface was tested. With two or more ligands on the atom, one search alone can miss a far lower form. "], "members": [{"member": "1", "note": "[surface] + Ga(NMe₂)₃ → [Cd with 1 NMe₂] + GaF(NMe₂)₂. By a learned potential, the surface with 1 NMe₂ on its Cd atom and 1 F fewer is metastable by about 1.3 eV.", "r²SCAN+rVV10": 0.25, "HSE06-D3(BJ)": 0.21, "rev-vdW-DF2": 0.17, "RPBE": 0.55, "ωB97M-V": 0.35}, {"member": "2", "note": "[Cd with 1 NMe₂] + Ga(NMe₂)₃ → [Cd with 2 NMe₂] + GaF(NMe₂)₂. By a learned potential, the surface with 2 NMe₂ on its Cd atom and 2 F fewer is metastable by about 2.3 eV.", "r²SCAN+rVV10": 0.41, "HSE06-D3(BJ)": 0.35, "rev-vdW-DF2": 0.32, "RPBE": 0.7}], "agreement": {"margin": 0.03, "all methods but RPBE": {"on_each_member's_sign": {"agree": 2, "disagree": 0}, "on_each_pair's_order": {"agree": 1, "disagree": 0}}, "all methods": {"on_each_member's_sign": {"agree": 2, "disagree": 0}, "on_each_pair's_order": {"agree": 1, "disagree": 0}}, "HSE06-D3(BJ) against r²SCAN+rVV10": {"on_each_member's_sign": {"agree": 2, "disagree": 0}, "on_each_pair's_order": {"agree": 1, "disagree": 0}, "mean_difference": -0.05, "mean_absolute_difference_as_percent_of_the_mean_size": 15.2, "mean_absolute_difference_in_changes_between_members_as_percent_of_their_mean_size": 12.5}, "rev-vdW-DF2 against r²SCAN+rVV10": {"on_each_member's_sign": {"agree": 2, "disagree": 0}, "on_each_pair's_order": {"agree": 1, "disagree": 0}, "mean_difference": -0.085, "mean_absolute_difference_as_percent_of_the_mean_size": 25.8, "mean_absolute_difference_in_changes_between_members_as_percent_of_their_mean_size": 6.2}, "RPBE against r²SCAN+rVV10": {"on_each_member's_sign": {"agree": 2, "disagree": 0}, "on_each_pair's_order": {"agree": 1, "disagree": 0}, "mean_difference": 0.295, "mean_absolute_difference_as_percent_of_the_mean_size": 89.4, "mean_absolute_difference_in_changes_between_members_as_percent_of_their_mean_size": 6.3}}}, {"quantity": "the energy of the whole removal from this site by that reagent, in eV", "methods_and_checks": ["A model of a step in thermal atomic layer etching. Materials and reagents are varied systematically, so this pair needn't be a known or workable etch. Each value is the energy of its equation's right side less the left, so a large positive one is a very unfavourable step. What isn't in square brackets is a gas. Each gas is the one written molecule, though some would condense or form dimers, as those of Al and Ga do strongly. Plane-wave PAW DFT, with no zero-point terms. Learned potentials proposed the structures, r²SCAN+rVV10 converged them, and any other method is a single point on those. RPBE has no dispersion term, so can put a state that dispersion binds, as it does a large adsorbed molecule, far too high. This sort missed our check against the temperatures at which chlorosilanes and TiCl₄ begin to etch fluoride powders, which tests only an order. Over 17 cases, the energy of an atom's whole removal from one flat face in r²SCAN+rVV10 put 28 of 38 like pairs (74%) in the measured order, where the mark was 75% and chance gives 50%. Those cases rest on seven slabs, and no other ligand or sort of surface was tested. With two or more ligands on the atom, one search alone can miss a far lower form. "], "members": [{"member": "1", "note": "[surface] + Ga(NMe₂)₃ → [vacancy] + CdF(NMe₂) + GaF(NMe₂)₂.", "r²SCAN+rVV10": 4.63, "HSE06-D3(BJ)": 4.08, "rev-vdW-DF2": 3.6, "RPBE": 2.14, "ωB97M-V": 4.65}, {"member": "2", "note": "[surface] + 2 Ga(NMe₂)₃ → [vacancy] + Cd(NMe₂)₂ + 2 GaF(NMe₂)₂.", "r²SCAN+rVV10": 4.64, "HSE06-D3(BJ)": 4.08, "rev-vdW-DF2": 3.59, "RPBE": 2.05, "ωB97M-V": 4.69}], "agreement": {"margin": 0.03, "all methods but RPBE": {"on_each_member's_sign": {"agree": 2, "disagree": 0}, "on_each_pair's_order": {"agree": 0, "disagree": 0, "too_close_to_tell": 1}}, "all methods": {"on_each_member's_sign": {"agree": 2, "disagree": 0}, "on_each_pair's_order": {"agree": 0, "disagree": 1}}, "HSE06-D3(BJ) against r²SCAN+rVV10": {"on_each_member's_sign": {"agree": 2, "disagree": 0}, "on_each_pair's_order": {"agree": 0, "disagree": 0, "too_close_to_tell": 1}, "mean_difference": -0.555, "mean_absolute_difference_as_percent_of_the_mean_size": 12.0, "mean_absolute_difference_in_changes_between_members_as_percent_of_their_mean_size": null}, "rev-vdW-DF2 against r²SCAN+rVV10": {"on_each_member's_sign": {"agree": 2, "disagree": 0}, "on_each_pair's_order": {"agree": 0, "disagree": 0, "too_close_to_tell": 1}, "mean_difference": -1.04, "mean_absolute_difference_as_percent_of_the_mean_size": 22.4, "mean_absolute_difference_in_changes_between_members_as_percent_of_their_mean_size": null}, "ωB97M-V against r²SCAN+rVV10": {"on_each_member's_sign": {"agree": 2, "disagree": 0}, "on_each_pair's_order": {"agree": 0, "disagree": 0, "too_close_to_tell": 1}, "mean_difference": 0.035, "mean_absolute_difference_as_percent_of_the_mean_size": 0.8, "mean_absolute_difference_in_changes_between_members_as_percent_of_their_mean_size": null}, "RPBE against r²SCAN+rVV10": {"on_each_member's_sign": {"agree": 2, "disagree": 0}, "on_each_pair's_order": {"agree": 0, "disagree": 0, "too_close_to_tell": 1}, "mean_difference": -2.54, "mean_absolute_difference_as_percent_of_the_mean_size": 54.8, "mean_absolute_difference_in_changes_between_members_as_percent_of_their_mean_size": null}}}]}